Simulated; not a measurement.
{"formula": "C5H4O2N2", "space_group": "P2_1/m", "property": "orbital make-up of the electronic states", "method": {"name": "r²SCAN+rVV10, with Löwdin's projections of the states", "program": "our DFT code", "known_error": "In our tests on 61 crystals, our DFT code and VASP agreed within 0.05 eV on a centre and 1 point on a share nine times in ten, but another choice of orbitals often changes a share by 10 to 60% of itself, and typically moves a centre by 0.1 eV, or by 0.3 for an early metal's d and 0.7 for a metal's p."}, "notes": ["Our DFT code projects the states on free atoms' orbitals, made orthogonal by Löwdin's method, and our own script averages over energy, so counts and shares are approximate.", "A shell's centre is the mean energy of the middle 80% of its filled states, over all its element's atoms, and its marks are the means around their 10% and 90% points. Its count includes its share of the bonds, so a formally empty shell has one too.", "Energies are from the valence-band top, and states are counted down to −12 eV. A shell may have gaps between its marks, so its centre is a mean and needn't be a level. Weight in a distant band can pull a mark far out, and the centre too.", "The shares of the highest filled and the lowest empty state are means over any states that are degenerate with them. Those within 0.3 eV can differ, since a flatter band nearby can outweigh that state.", "The rest of the states lies in shells that aren't named, such as most elements' outer s, or in no orbital, as between the atoms.", "The remaining notes are on the crystal's structure and ground state.", "In a crystal of molecules, the gap in r²SCAN+rVV10 was typically 35 to 45% narrower than by G₀W₀ in our tests."], "caution": "Some of these results are doubtful; see the notes after them.", "values": {"filled_shells": {"C 2p": {"electrons_per_atom": 2.5, "centre_eV": -5.14, "lower_mark_eV": -10.2, "upper_mark_eV": -1.1}, "H 1s": {"electrons_per_atom": 0.6, "centre_eV": -6.0, "lower_mark_eV": -10.4, "upper_mark_eV": -2.5}, "O 2p": {"electrons_per_atom": 4.7, "centre_eV": -3.26, "lower_mark_eV": -7.7, "upper_mark_eV": -0.4}, "N 2p": {"electrons_per_atom": 3.7, "centre_eV": -3.72, "lower_mark_eV": -9.8, "upper_mark_eV": -0.4}}, "shares_within_0.3_eV_of_the_valence_band_top_percent": {"O 2p": 39, "N 2p": 38, "C 2p": 11, "H 1s": 2, "the rest": 9}, "shares_within_0.3_eV_of_the_conduction_band_bottom_percent": {"C 2p": 55, "N 2p": 27, "O 2p": 15, "the rest": 3}, "shares_of_the_highest_filled_state_percent": {"N 2p": 41, "O 2p": 36, "C 2p": 12, "H 1s": 2, "the rest": 10}, "shares_of_the_lowest_empty_state_percent": {"C 2p": 56, "N 2p": 24, "O 2p": 17, "the rest": 4}}, "structure": {"cell": {"a": 5.914, "b": 5.963, "c": 7.416, "beta": 111.28}, "sites": [["C", "2e", 0.0889, 0.25, 0.3326], ["C", "2e", 0.6377, 0.25, 0.0702], ["C", "2e", 0.6806, 0.25, 0.2666], ["C", "2e", 0.8055, 0.25, 0.8066], ["C", "2e", 0.8407, 0.25, 0.0178], ["H", "2e", 0.2702, 0.25, 0.4423], ["H", "2e", 0.4552, 0.25, 0.9636], ["H", "2e", 0.5346, 0.25, 0.3217], ["H", "2e", 0.9625, 0.25, 0.621], ["O", "2e", 0.0071, 0.25, 0.771], ["O", "2e", 0.6018, 0.25, 0.683], ["N", "2e", 0.067, 0.25, 0.1482], ["N", "2e", 0.906, 0.25, 0.3976]], "relaxed_in": "r²SCAN+rVV10", "starting_structure": "a measured one from the Crystallography Open Database"}, "ground_state": {"method": "r²SCAN+rVV10", "program": "our DFT code", "energy_above_hull_meV_per_atom": 229, "magnetic_order": "none"}, "notes_on_the_results": {"notes": ["What a shell has below the lowest energy that is counted, as in the 2s bands of N, O and F, is left out, so its count can be short. That limit may run through a band here, so the marks and centres of C 2p and H 1s may depend on it.", "The remaining notes are on the crystal's structure and ground state.", "Its volume ends 8% smaller and its cell's b ends 6% shorter than in the measured structure from which it began. The calculation leaves out thermal and zero-point expansion."]}, "run_times": {"this_property": ["Our DFT code, r²SCAN+rVV10 single point with density of states (26 atoms, 100 k-points, 800-point k-mesh for the density of states): 51 s on 16 vCPUs (Intel Xeon)."]}}